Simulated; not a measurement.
{"material": "amorphous Si₀.₉B₀.₁O₁.₄₂N₀.₃₅ on GaN", "family": "amorphous insulators on GaN and silicon carbide", "design": {"channel": "GaN", "host": "Si", "guest": "B", "share": 0.1, "nitrogen": 0.2}, "what": "one periodic stack of amorphous Si₀.₉B₀.₁O₁.₄₂N₀.₃₅ and GaN(0001), with two interfaces", "formula": "Ga120B5H18N139O76Si44", "method": "Quenched from the melt with the learned potential PET-MAD, and partly relaxed in r²SCAN with the channel's inner planes held. The barriers use this stack's line-up, HSE06 edges for the channel, and dielectric-dependent PBE0 edges for the vibrating glass. The channel is two mirrored halves, whose backs are capped with hydrogen and face each other across a gap.", "check_against_measurements": {"summary": "Barriers for holes were compared with 18 photoemission values from three groups, mostly of simple oxides on GaN. A change of insulator within one group's values was 0.63 eV off, against 1.03 eV for predicting no change, but among the metal oxides alone it was hardly better than predicting no change. Barriers for electrons failed the same check (1.6 eV off, no better than no change), and oxynitrides, the interface's own dipole and the other properties are unchecked.", "properties": {"barrier for holes": {"bar": "missed, with an error in a change of 0.63 eV, where 0.5 was allowed and predicting no change gives 1.03", "least_change_taken_as_resolved": "0.65 eV"}}, "failed": {"barrier for electrons": "an error in a change of 1.63 eV, against a bar of 0.50 and 1.60 for predicting no change"}}, "known_limit": "Against 12 measured cases on GaN and SiC, ten of this method's conduction edges were within about 0.8 eV, as often high as low. MgO's was about 3 eV too low, and that of an oxide of Al and Ti 1.5 eV too high. So a change in the barrier for electrons between insulators was no better than predicting none.", "caveats": ["By our own rule, a cell is partly crystallised if its cations' strongest Bragg peak is over half a perfect crystal's. Glassy ones have 0.15 to 0.4 of it, and some lie between.", "The hybrid's gaps of these glasses can miss those of real films by about 2 eV either way. Silica's is 9.9 eV against a measured 8.9 (Afanas'ev and Stesmans, 2000), and MgO's barriers on GaN are 2.3 eV for holes and 0.1 for electrons, against a measured 1.2 and 2.8 (Supardan and colleagues, 2019)."], "against_photoemission": "This very pair wasn't compared. In the check's SiO₂ on GaN, the barrier for holes is within 0.1 eV of the median of 2 series of measurements (whose values span 1.2 eV). Nitrogen moves the valence edge, and this design may miss by another amount.", "quench_ps": 13.8, "partly_crystallised": false, "strongest_bragg_peak_of_the_cations": 0.191, "barriers_ev": {"electrons": null, "holes": null}, "r2scan_gap_at_one_k_point_ev": 0.068, "largest_force_left_ev_angstrom": 0.065, "structure_from_learned_potential": {"lattice_angstrom": [[9.567, 5.524, 0.0], [-9.567, 5.524, 0.0], [0.0, 0.0, 48.326]], "sites_fractional": [["Ga", 0.9923, 0.4929, 0.58], ["Ga", 0.1692, 0.8309, 0.5796], ["Ga", 0.9993, 0.0023, 0.5806], ["Ga", 0.1596, 0.3299, 0.5802], ["Ga", 0.3309, 0.6562, 0.583], ["Ga", 0.3244, 0.1587, 0.5791], ["Ga", 0.4949, 0.4907, 0.581], ["Ga", 0.6679, 0.8439, 0.582], ["Ga", 0.5005, 0.9951, 0.575], ["Ga", 0.6601, 0.3282, 0.5817], ["Ga", 0.8383, 0.671, 0.5803], ["Ga", 0.8328, 0.1688, 0.5813], ["N", 0.1664, 0.6622, 0.5683], ["N", 0.3336, 0.9943, 0.5666], ["N", 0.1621, 0.1663, 0.5663], ["N", 0.3323, 0.4952, 0.5677], ["N", 0.4934, 0.8244, 0.5672], ["N", 0.4932, 0.3264, 0.5674], ["N", 0.6656, 0.6685, 0.5714], ["N", 0.8328, 0.0033, 0.5668], ["N", 0.6636, 0.1641, 0.5666], ["N", 0.8256, 0.4987, 0.5673], ["N", 0.005, 0.8354, 0.5673], ["N", 0.9972, 0.3333, 0.5661], ["Ga", 0.1671, 0.6656, 0.5273], ["Ga", 0.3327, 0.9992, 0.5257], ["Ga", 0.1654, 0.1669, 0.5265], ["Ga", 0.3327, 0.4992, 0.5271], ["Ga", 0.4989, 0.8305, 0.5265], ["Ga", 0.4996, 0.3326, 0.5268], ["Ga", 0.6665, 0.6672, 0.5277], ["Ga", 0.8335, 0.0013, 0.5269], ["Ga", 0.668, 0.1678, 0.5262], ["Ga", 0.8324, 0.4996, 0.5269], ["Ga", 0.0009, 0.8342, 0.5266], ["Ga", 0.9997, 0.3332, 0.5265], ["N", 0.0, 0.5, 0.5136], ["N", 0.1667, 0.8333, 0.5136], ["N", 0.0, 0.0, 0.5136], ["N", 0.1667, 0.3333, 0.5136], ["N", 0.3333, 0.6667, 0.5136], ["N", 0.3333, 0.1667, 0.5136], ["N", 0.5, 0.5, 0.5136], ["N", 0.6667, 0.8333, 0.5136], ["N", 0.5, 0.0, 0.5136], ["N", 0.6667, 0.3333, 0.5136], ["N", 0.8333, 0.6667, 0.5136], ["N", 0.8333, 0.1667, 0.5136], ["Ga", 0.0, 0.5, 0.4731], ["Ga", 0.1667, 0.8333, 0.4731], ["Ga", 0.0, 0.0, 0.4731], ["Ga", 0.1667, 0.3333, 0.4731], ["Ga", 0.3333, 0.6667, 0.4731], ["Ga", 0.3333, 0.1667, 0.4731], ["Ga", 0.5, 0.5, 0.4731], ["Ga", 0.6667, 0.8333, 0.4731], ["Ga", 0.5, 0.0, 0.4731], ["Ga", 0.6667, 0.3333, 0.4731], ["Ga", 0.8333, 0.6667, 0.4731], ["Ga", 0.8333, 0.1667, 0.4731], ["N", 0.1667, 0.6667, 0.4599], ["N", 0.3333, 1.0, 0.4599], ["N", 0.1667, 0.1667, 0.4599], ["N", 0.3333, 0.5, 0.4599], ["N", 0.5, 0.8333, 0.4599], ["N", 0.5, 0.3333, 0.4599], ["N", 0.6667, 0.6667, 0.4599], ["N", 0.8333, 1.0, 0.4599], ["N", 0.6667, 0.1667, 0.4599], ["N", 0.8333, 0.5, 0.4599], ["N", 0.0, 0.8333, 0.4599], ["N", 1.0, 0.3333, 0.4599], ["Ga", 0.1667, 0.6667, 0.4194], ["Ga", 0.3333, 1.0, 0.4194], ["Ga", 0.1667, 0.1667, 0.4194], ["Ga", 0.3333, 0.5, 0.4194], ["Ga", 0.5, 0.8333, 0.4194], ["Ga", 0.5, 0.3333, 0.4194], ["Ga", 0.6667, 0.6667, 0.4194], ["Ga", 0.8333, 1.0, 0.4194], ["Ga", 0.6667, 0.1667, 0.4194], ["Ga", 0.8333, 0.5, 0.4194], ["Ga", 0.0, 0.8333, 0.4194], ["Ga", 1.0, 0.3333, 0.4194], ["N", 0.0, 0.5, 0.4061], ["N", 0.1667, 0.8333, 0.4061], ["N", 0.0, 0.0, 0.4061], ["N", 0.1667, 0.3333, 0.4061], ["N", 0.3333, 0.6667, 0.4061], ["N", 0.3333, 0.1667, 0.4061], ["N", 0.5, 0.5, 0.4061], ["N", 0.6667, 0.8333, 0.4061], ["N", 0.5, 0.0, 0.4061], ["N", 0.6667, 0.3333, 0.4061], ["N", 0.8333, 0.6667, 0.4061], ["N", 0.8333, 0.1667, 0.4061], ["Ga", 0.0, 0.5, 0.3656], ["Ga", 0.1667, 0.8333, 0.3656], ["Ga", 0.0, 0.0, 0.3656], ["Ga", 0.1667, 0.3333, 0.3656], ["Ga", 0.3333, 0.6667, 0.3656], ["Ga", 0.3333, 0.1667, 0.3656], ["Ga", 0.5, 0.5, 0.3656], ["Ga", 0.6667, 0.8333, 0.3656], ["Ga", 0.5, 0.0, 0.3656], ["Ga", 0.6667, 0.3333, 0.3656], ["Ga", 0.8333, 0.6667, 0.3656], ["Ga", 0.8333, 0.1667, 0.3656], ["N", 0.1667, 0.6667, 0.3524], ["N", 0.3333, 1.0, 0.3524], ["N", 0.1667, 0.1667, 0.3524], ["N", 0.3333, 0.5, 0.3524], ["N", 0.5, 0.8333, 0.3524], ["N", 0.5, 0.3333, 0.3524], ["N", 0.6667, 0.6667, 0.3524], ["N", 0.8333, 1.0, 0.3524], ["N", 0.6667, 0.1667, 0.3524], ["N", 0.8333, 0.5, 0.3524], ["N", 0.0, 0.8333, 0.3524], ["N", 1.0, 0.3333, 0.3524], ["H", 0.3333, 1.0, 0.3313], ["H", 0.1667, 0.1667, 0.3313], ["H", 0.3333, 0.5, 0.3313], ["H", 0.5, 0.8333, 0.3313], ["H", 0.6667, 0.6667, 0.3313], ["H", 0.6667, 0.1667, 0.3313], ["H", 0.8333, 0.5, 0.3313], ["H", 0.0, 0.8333, 0.3313], ["H", 1.0, 0.3333, 0.3313], ["Ga", 0.9999, 0.4942, 0.0044], ["Ga", 0.161, 0.8294, 0.0018], ["Ga", 0.0041, 0.0016, 0.0012], ["Ga", 0.1695, 0.3358, 0.0006], ["Ga", 0.3381, 0.6656, 0.0067], ["Ga", 0.3362, 0.1707, 0.9993], ["Ga", 0.5065, 0.5015, 0.9985], ["Ga", 0.6725, 0.8394, 0.0004], ["Ga", 0.5008, 0.9985, 0.0006], ["Ga", 0.6665, 0.3253, 0.9988], ["Ga", 0.8296, 0.6611, 0.003], ["Ga", 0.839, 0.1694, 0.9996], ["N", 0.1689, 0.6661, 0.0131], ["N", 0.3298, 0.9975, 0.0118], ["N", 0.1708, 0.1707, 0.0133], ["N", 0.3399, 0.4998, 0.0134], ["N", 0.5013, 0.8333, 0.0147], ["N", 0.5057, 0.3356, 0.0128], ["N", 0.6698, 0.6702, 0.0138], ["N", 0.8392, 0.0041, 0.0134], ["N", 0.6688, 0.1625, 0.0134], ["N", 0.8325, 0.4959, 0.0137], ["N", 0.9963, 0.8287, 0.0143], ["N", 0.003, 0.3326, 0.0154], ["Ga", 0.1665, 0.6671, 0.0551], ["Ga", 0.3336, 0.0008, 0.0535], ["Ga", 0.1677, 0.1674, 0.0538], ["Ga", 0.3345, 0.498, 0.0544], ["Ga", 0.5019, 0.835, 0.0549], ["Ga", 0.5013, 0.334, 0.0533], ["Ga", 0.6664, 0.6671, 0.0541], ["Ga", 0.8342, 0.001, 0.0538], ["Ga", 0.6678, 0.1668, 0.0537], ["Ga", 0.8317, 0.4986, 0.0545], ["Ga", 0.9991, 0.8332, 0.0547], ["Ga", 1.0, 0.3317, 0.0549], ["N", 0.0, 0.5, 0.067], ["N", 0.1667, 0.8333, 0.067], ["N", 0.0, 0.0, 0.067], ["N", 0.1667, 0.3333, 0.067], ["N", 0.3333, 0.6667, 0.067], ["N", 0.3333, 0.1667, 0.067], ["N", 0.5, 0.5, 0.067], ["N", 0.6667, 0.8333, 0.067], ["N", 0.5, 0.0, 0.067], ["N", 0.6667, 0.3333, 0.067], ["N", 0.8333, 0.6667, 0.067], ["N", 0.8333, 0.1667, 0.067], ["Ga", 0.0, 0.5, 0.1075], ["Ga", 0.1667, 0.8333, 0.1075], ["Ga", 0.0, 0.0, 0.1075], ["Ga", 0.1667, 0.3333, 0.1075], ["Ga", 0.3333, 0.6667, 0.1075], ["Ga", 0.3333, 0.1667, 0.1075], ["Ga", 0.5, 0.5, 0.1075], ["Ga", 0.6667, 0.8333, 0.1075], ["Ga", 0.5, 0.0, 0.1075], ["Ga", 0.6667, 0.3333, 0.1075], ["Ga", 0.8333, 0.6667, 0.1075], ["Ga", 0.8333, 0.1667, 0.1075], ["N", 0.1667, 0.6667, 0.1207], ["N", 0.3333, 1.0, 0.1207], ["N", 0.1667, 0.1667, 0.1207], ["N", 0.3333, 0.5, 0.1207], ["N", 0.5, 0.8333, 0.1207], ["N", 0.5, 0.3333, 0.1207], ["N", 0.6667, 0.6667, 0.1207], ["N", 0.8333, 1.0, 0.1207], ["N", 0.6667, 0.1667, 0.1207], ["N", 0.8333, 0.5, 0.1207], ["N", 0.0, 0.8333, 0.1207], ["N", 1.0, 0.3333, 0.1207], ["Ga", 0.1667, 0.6667, 0.1612], ["Ga", 0.3333, 1.0, 0.1612], ["Ga", 0.1667, 0.1667, 0.1612], ["Ga", 0.3333, 0.5, 0.1612], ["Ga", 0.5, 0.8333, 0.1612], ["Ga", 0.5, 0.3333, 0.1612], ["Ga", 0.6667, 0.6667, 0.1612], ["Ga", 0.8333, 1.0, 0.1612], ["Ga", 0.6667, 0.1667, 0.1612], ["Ga", 0.8333, 0.5, 0.1612], ["Ga", 0.0, 0.8333, 0.1612], ["Ga", 1.0, 0.3333, 0.1612], ["N", 0.0, 0.5, 0.1745], ["N", 0.1667, 0.8333, 0.1745], ["N", 0.0, 0.0, 0.1745], ["N", 0.1667, 0.3333, 0.1745], ["N", 0.3333, 0.6667, 0.1745], ["N", 0.3333, 0.1667, 0.1745], ["N", 0.5, 0.5, 0.1745], ["N", 0.6667, 0.8333, 0.1745], ["N", 0.5, 0.0, 0.1745], ["N", 0.6667, 0.3333, 0.1745], ["N", 0.8333, 0.6667, 0.1745], ["N", 0.8333, 0.1667, 0.1745], ["Ga", 0.0, 0.5, 0.215], ["Ga", 0.1667, 0.8333, 0.215], ["Ga", 0.0, 0.0, 0.215], ["Ga", 0.1667, 0.3333, 0.215], ["Ga", 0.3333, 0.6667, 0.215], ["Ga", 0.3333, 0.1667, 0.215], ["Ga", 0.5, 0.5, 0.215], ["Ga", 0.6667, 0.8333, 0.215], ["Ga", 0.5, 0.0, 0.215], ["Ga", 0.6667, 0.3333, 0.215], ["Ga", 0.8333, 0.6667, 0.215], ["Ga", 0.8333, 0.1667, 0.215], ["N", 0.1667, 0.6667, 0.2282], ["N", 0.3333, 1.0, 0.2282], ["N", 0.1667, 0.1667, 0.2282], ["N", 0.3333, 0.5, 0.2282], ["N", 0.5, 0.8333, 0.2282], ["N", 0.5, 0.3333, 0.2282], ["N", 0.6667, 0.6667, 0.2282], ["N", 0.8333, 1.0, 0.2282], ["N", 0.6667, 0.1667, 0.2282], ["N", 0.8333, 0.5, 0.2282], ["N", 0.0, 0.8333, 0.2282], ["N", 1.0, 0.3333, 0.2282], ["H", 0.3333, 1.0, 0.2493], ["H", 0.1667, 0.1667, 0.2493], ["H", 0.3333, 0.5, 0.2493], ["H", 0.5, 0.8333, 0.2493], ["H", 0.6667, 0.6667, 0.2493], ["H", 0.6667, 0.1667, 0.2493], ["H", 0.8333, 0.5, 0.2493], ["H", 0.0, 0.8333, 0.2493], ["H", 1.0, 0.3333, 0.2493], ["O", 0.2471, 0.7659, 0.8405], ["O", 0.5582, 0.4789, 0.7229], ["N", 0.8113, 0.3418, 0.6674], ["O", 0.3646, 0.2062, 0.9628], ["O", 0.1337, 0.3231, 0.617], ["Si", 0.6513, 0.28, 0.9298], ["O", 0.953, 0.469, 0.8751], ["O", 0.9982, 0.4926, 0.9639], ["O", 0.213, 0.3237, 0.8192], ["O", 0.6588, 0.9157, 0.6155], ["O", 0.1619, 0.7504, 0.6243], ["Si", 0.2301, 0.0913, 0.6435], ["Si", 0.1831, 0.8686, 0.849], ["N", 0.7557, 0.2588, 0.9074], ["O", 0.6643, 0.7362, 0.7045], ["Si", 0.5317, 0.0103, 0.7906], ["O", 0.2978, 0.0538, 0.7584], ["Si", 0.3381, 0.4198, 0.8398], ["O", 0.8967, 0.8614, 0.7897], ["Si", 0.3312, 0.4864, 0.7575], ["N", 0.8695, 0.1571, 0.8782], ["O", 0.0413, 0.8194, 0.7502], ["O", 0.2856, 0.4346, 0.6611], ["N", 0.297, 0.0399, 0.8634], ["O", 0.214, 0.4742, 0.7351], ["Si", 0.5767, 0.6994, 0.9448], ["O", 0.4983, 0.1472, 0.9242], ["Si", 0.8996, 0.7478, 0.7685], ["Si", 0.2461, 0.7672, 0.7046], ["O", 0.6174, 0.8832, 0.6691], ["O", 0.5445, 0.641, 0.6549], ["O", 0.1328, 0.0977, 0.7898], ["Si", 0.2515, 0.1598, 0.8778], ["Si", 0.667, 0.5476, 0.9393], ["N", 0.6636, 0.8539, 0.9626], ["O", 0.9099, 0.4177, 0.8078], ["O", 0.8267, 0.8914, 0.8801], ["O", 0.308, 0.5441, 0.8482], ["O", 0.4965, 0.4745, 0.8288], ["O", 0.6349, 0.1025, 0.6503], ["Si", 0.1719, 0.9557, 0.736], ["Si", 0.8946, 0.28, 0.6871], ["N", 0.6303, 0.3062, 0.6197], ["N", 0.3255, 0.3344, 0.762], ["O", 0.6439, 0.4187, 0.9211], ["O", 0.3865, 0.7978, 0.7202], ["O", 0.4969, 0.7996, 0.8473], ["O", 0.0744, 0.7666, 0.9631], ["Si", 0.82, 0.4966, 0.8055], ["O", 0.9143, 0.7234, 0.6197], ["Si", 0.8233, 0.7705, 0.8994], ["O", 0.1048, 0.9276, 0.6526], ["Si", 0.6652, 0.7667, 0.6723], ["Si", 0.7928, 0.4832, 0.6755], ["O", 0.9434, 0.9723, 0.6165], ["N", 0.5815, 0.062, 0.8652], ["N", 0.3346, 0.6309, 0.6227], ["Si", 0.9677, 0.6102, 0.9496], ["O", 0.5943, 0.1517, 0.7734], ["O", 0.2763, 0.5132, 0.788], ["B", 0.6321, 0.2888, 0.7726], ["O", 0.8145, 0.5161, 0.7084], ["Si", 0.4922, 0.8138, 0.745], ["Si", 0.0203, 0.3495, 0.9505], ["Si", 0.3323, 0.6972, 0.8558], ["O", 0.6546, 0.9949, 0.8091], ["O", 0.0838, 0.0924, 0.88], ["Si", 0.9485, 0.8711, 0.6392], ["Si", 0.5655, 0.9102, 0.9446], ["Si", 0.5588, 0.9578, 0.8368], ["N", 0.4483, 0.0112, 0.8208], ["O", 0.8279, 0.6383, 0.8855], ["O", 0.0452, 0.9936, 0.9652], ["O", 0.3934, 0.2029, 0.6522], ["O", 0.0138, 0.2821, 0.6683], ["Si", 0.6975, 0.1002, 0.8911], ["Si", 0.0209, 0.9756, 0.8093], ["Si", 0.0753, 0.9038, 0.9438], ["Si", 0.5897, 0.9478, 0.6414], ["O", 0.5337, 0.2744, 0.8485], ["O", 0.2593, 0.7289, 0.6722], ["B", 0.9865, 0.4069, 0.7866], ["N", 0.5455, 0.547, 0.961], ["O", 0.0319, 0.3678, 0.9176], ["Si", 0.1399, 0.3017, 0.6494], ["Si", 0.706, 0.4917, 0.7326], ["O", 0.0935, 0.8958, 0.826], ["Si", 0.4637, 0.1067, 0.8495], ["O", 0.1153, 0.6349, 0.7187], ["O", 0.8226, 0.8192, 0.661], ["O", 0.041, 0.322, 0.7914], ["N", 0.443, 0.7318, 0.936], ["Si", 0.0773, 0.4884, 0.7327], ["O", 0.3171, 0.3144, 0.8649], ["Si", 0.9335, 0.0477, 0.8662], ["Si", 0.4021, 0.5394, 0.6396], ["O", 0.9502, 0.0289, 0.8333], ["Si", 0.7359, 0.2546, 0.6368], ["O", 0.9956, 0.6094, 0.918], ["O", 0.4256, 0.8973, 0.6332], ["O", 0.2224, 0.9004, 0.7096], ["O", 0.1293, 0.0789, 0.7334], ["Si", 0.5966, 0.4066, 0.8274], ["N", 0.3003, 0.6914, 0.8898], ["N", 0.6546, 0.941, 0.7372], ["N", 0.6481, 0.3756, 0.7962], ["O", 0.0793, 0.7666, 0.8734], ["N", 0.6418, 0.46, 0.6643], ["O", 0.8903, 0.2113, 0.963], ["O", 0.0065, 0.4797, 0.7629], ["O", 0.4991, 0.9807, 0.9634], ["Si", 0.2951, 0.7441, 0.6395], ["B", 0.179, 0.3837, 0.7984], ["Si", 0.3521, 0.135, 0.9333], ["O", 0.6389, 0.983, 0.9157], ["O", 0.959, 0.5025, 0.6168], ["O", 0.2404, 0.0652, 0.611], ["O", 0.7964, 0.1203, 0.6994], ["N", 0.482, 0.6509, 0.7497], ["O", 0.9606, 0.8419, 0.9203], ["O", 0.9447, 0.6197, 0.6641], ["B", 0.3665, 0.7045, 0.9121], ["O", 0.9576, 0.3643, 0.7152], ["Si", 0.5342, 0.3493, 0.6415], ["O", 0.8171, 0.598, 0.9593], ["Si", 0.9634, 0.6169, 0.8848], ["O", 0.6839, 0.3532, 0.748], ["Si", 0.6109, 0.6414, 0.7322], ["Si", 0.231, 0.1634, 0.7613], ["O", 0.7615, 0.5196, 0.8354], ["O", 0.1659, 0.3867, 0.9646], ["Si", 0.917, 0.3252, 0.8924], ["O", 0.2341, 0.9698, 0.9343], ["O", 0.6923, 0.3051, 0.9623], ["O", 0.3045, 0.2021, 0.9095], ["O", 0.4572, 0.4411, 0.6209], ["B", 0.7225, 0.0293, 0.7179], ["O", 0.9123, 0.638, 0.7891], ["N", 0.7522, 0.6491, 0.7499], ["O", 0.1472, 0.1637, 0.6556], ["N", 0.6802, 0.6841, 0.9201], ["O", 0.8339, 0.2282, 0.616], ["Si", 0.9945, 0.6408, 0.6327], ["O", 0.4461, 0.8684, 0.7728]]}, "structure_after_r2scan": {"lattice_angstrom": [[9.567, 5.524, 0.0], [-9.567, 5.524, 0.0], [0.0, 0.0, 48.326]], "sites_fractional": [["Ga", 0.9928, 0.493, 0.5804], ["Ga", 0.1692, 0.8304, 0.5796], ["Ga", 0.0011, 0.0045, 0.5797], ["Ga", 0.1614, 0.3316, 0.5804], ["Ga", 0.3317, 0.6584, 0.5819], ["Ga", 0.3276, 0.1624, 0.5792], ["Ga", 0.4965, 0.4932, 0.5808], ["Ga", 0.6696, 0.8473, 0.581], ["Ga", 0.4979, 0.993, 0.5794], ["Ga", 0.6605, 0.3296, 0.5816], ["Ga", 0.8397, 0.6727, 0.5805], ["Ga", 0.8303, 0.1675, 0.5821], ["N", 0.1662, 0.6623, 0.5677], ["N", 0.3338, 0.9954, 0.5672], ["N", 0.1647, 0.1688, 0.5662], ["N", 0.3337, 0.4968, 0.5673], ["N", 0.4948, 0.8269, 0.567], ["N", 0.4952, 0.3297, 0.567], ["N", 0.6676, 0.671, 0.5711], ["N", 0.8354, 0.0056, 0.5661], ["N", 0.6604, 0.162, 0.5674], ["N", 0.8271, 0.5005, 0.5673], ["N", 0.0055, 0.8363, 0.5671], ["N", 0.9976, 0.333, 0.5664], ["Ga", 0.1668, 0.6654, 0.5273], ["Ga", 0.3338, 0.9993, 0.5266], ["Ga", 0.1659, 0.1675, 0.5266], ["Ga", 0.3328, 0.4995, 0.5272], ["Ga", 0.4989, 0.8322, 0.5269], ["Ga", 0.4998, 0.3329, 0.5269], ["Ga", 0.6668, 0.6677, 0.5279], ["Ga", 0.8339, 0.0019, 0.5267], ["Ga", 0.6665, 0.1662, 0.5272], ["Ga", 0.8324, 0.4997, 0.5272], ["Ga", 0.0011, 0.8342, 0.5266], ["Ga", 0.9996, 0.333, 0.5269], ["N", 0.0, 0.5, 0.5136], ["N", 0.1667, 0.8333, 0.5136], ["N", 0.0, 0.0, 0.5136], ["N", 0.1667, 0.3333, 0.5136], ["N", 0.3333, 0.6667, 0.5136], ["N", 0.3333, 0.1667, 0.5136], ["N", 0.5, 0.5, 0.5136], ["N", 0.6667, 0.8333, 0.5136], ["N", 0.5, 0.0, 0.5136], ["N", 0.6667, 0.3333, 0.5136], ["N", 0.8333, 0.6667, 0.5136], ["N", 0.8333, 0.1667, 0.5136], ["Ga", 0.0, 0.5, 0.4731], ["Ga", 0.1667, 0.8333, 0.4731], ["Ga", 0.0, 0.0, 0.4731], ["Ga", 0.1667, 0.3333, 0.4731], ["Ga", 0.3333, 0.6667, 0.4731], ["Ga", 0.3333, 0.1667, 0.4731], ["Ga", 0.5, 0.5, 0.4731], ["Ga", 0.6667, 0.8333, 0.4731], ["Ga", 0.5, 0.0, 0.4731], ["Ga", 0.6667, 0.3333, 0.4731], ["Ga", 0.8333, 0.6667, 0.4731], ["Ga", 0.8333, 0.1667, 0.4731], ["N", 0.1667, 0.6667, 0.4599], ["N", 0.3333, 1.0, 0.4599], ["N", 0.1667, 0.1667, 0.4599], ["N", 0.3333, 0.5, 0.4599], ["N", 0.5, 0.8333, 0.4599], ["N", 0.5, 0.3333, 0.4599], ["N", 0.6667, 0.6667, 0.4599], ["N", 0.8333, 1.0, 0.4599], ["N", 0.6667, 0.1667, 0.4599], ["N", 0.8333, 0.5, 0.4599], ["N", 0.0, 0.8333, 0.4599], ["N", 1.0, 0.3333, 0.4599], ["Ga", 0.1667, 0.6667, 0.4194], ["Ga", 0.3333, 1.0, 0.4194], ["Ga", 0.1667, 0.1667, 0.4194], ["Ga", 0.3333, 0.5, 0.4194], ["Ga", 0.5, 0.8333, 0.4194], ["Ga", 0.5, 0.3333, 0.4194], ["Ga", 0.6667, 0.6667, 0.4194], ["Ga", 0.8333, 1.0, 0.4194], ["Ga", 0.6667, 0.1667, 0.4194], ["Ga", 0.8333, 0.5, 0.4194], ["Ga", 0.0, 0.8333, 0.4194], ["Ga", 1.0, 0.3333, 0.4194], ["N", 0.0, 0.5, 0.4061], ["N", 0.1667, 0.8333, 0.4061], ["N", 0.0, 0.0, 0.4061], ["N", 0.1667, 0.3333, 0.4061], ["N", 0.3333, 0.6667, 0.4061], ["N", 0.3333, 0.1667, 0.4061], ["N", 0.5, 0.5, 0.4061], ["N", 0.6667, 0.8333, 0.4061], ["N", 0.5, 0.0, 0.4061], ["N", 0.6667, 0.3333, 0.4061], ["N", 0.8333, 0.6667, 0.4061], ["N", 0.8333, 0.1667, 0.4061], ["Ga", 0.0, 0.5, 0.3656], ["Ga", 0.1667, 0.8333, 0.3656], ["Ga", 0.0, 0.0, 0.3656], ["Ga", 0.1667, 0.3333, 0.3656], ["Ga", 0.3333, 0.6667, 0.3656], ["Ga", 0.3333, 0.1667, 0.3656], ["Ga", 0.5, 0.5, 0.3656], ["Ga", 0.6667, 0.8333, 0.3656], ["Ga", 0.5, 0.0, 0.3656], ["Ga", 0.6667, 0.3333, 0.3656], ["Ga", 0.8333, 0.6667, 0.3656], ["Ga", 0.8333, 0.1667, 0.3656], ["N", 0.1667, 0.6667, 0.3524], ["N", 0.3333, 1.0, 0.3524], ["N", 0.1667, 0.1667, 0.3524], ["N", 0.3333, 0.5, 0.3524], ["N", 0.5, 0.8333, 0.3524], ["N", 0.5, 0.3333, 0.3524], ["N", 0.6667, 0.6667, 0.3524], ["N", 0.8333, 1.0, 0.3524], ["N", 0.6667, 0.1667, 0.3524], ["N", 0.8333, 0.5, 0.3524], ["N", 0.0, 0.8333, 0.3524], ["N", 1.0, 0.3333, 0.3524], ["H", 0.3333, 1.0, 0.3313], ["H", 0.1667, 0.1667, 0.3313], ["H", 0.3333, 0.5, 0.3313], ["H", 0.5, 0.8333, 0.3313], ["H", 0.6667, 0.6667, 0.3313], ["H", 0.6667, 0.1667, 0.3313], ["H", 0.8333, 0.5, 0.3313], ["H", 0.0, 0.8333, 0.3313], ["H", 1.0, 0.3333, 0.3313], ["Ga", 0.9995, 0.4953, 0.0036], ["Ga", 0.161, 0.8304, 0.001], ["Ga", 0.004, 0.0025, 0.0006], ["Ga", 0.1693, 0.3371, 1.0], ["Ga", 0.3381, 0.6668, 0.0045], ["Ga", 0.3359, 0.1714, 0.9984], ["Ga", 0.5058, 0.502, 0.9981], ["Ga", 0.6724, 0.8397, 0.9998], ["Ga", 0.501, 0.9989, 0.0001], ["Ga", 0.6663, 0.3258, 0.9983], ["Ga", 0.8292, 0.6617, 0.002], ["Ga", 0.839, 0.1704, 0.999], ["N", 0.1685, 0.6671, 0.0127], ["N", 0.33, 0.9984, 0.0116], ["N", 0.1706, 0.1715, 0.013], ["N", 0.3394, 0.5009, 0.0132], ["N", 0.5012, 0.8337, 0.0144], ["N", 0.5054, 0.3358, 0.0124], ["N", 0.6699, 0.6708, 0.0136], ["N", 0.8393, 0.0051, 0.0131], ["N", 0.6691, 0.1636, 0.0132], ["N", 0.8322, 0.4967, 0.0133], ["N", 0.9964, 0.8294, 0.0139], ["N", 0.0028, 0.3341, 0.0151], ["Ga", 0.1668, 0.6672, 0.0546], ["Ga", 0.3334, 0.0008, 0.0531], ["Ga", 0.1677, 0.1677, 0.0534], ["Ga", 0.3344, 0.4987, 0.054], ["Ga", 0.5014, 0.8346, 0.0545], ["Ga", 0.5011, 0.334, 0.0529], ["Ga", 0.6666, 0.6673, 0.0538], ["Ga", 0.8342, 0.0012, 0.0534], ["Ga", 0.6678, 0.1668, 0.0534], ["Ga", 0.8317, 0.4988, 0.0541], ["Ga", 0.9989, 0.8331, 0.0543], ["Ga", 0.9999, 0.332, 0.0546], ["N", 0.0, 0.5, 0.067], ["N", 0.1667, 0.8333, 0.067], ["N", 0.0, 0.0, 0.067], ["N", 0.1667, 0.3333, 0.067], ["N", 0.3333, 0.6667, 0.067], ["N", 0.3333, 0.1667, 0.067], ["N", 0.5, 0.5, 0.067], ["N", 0.6667, 0.8333, 0.067], ["N", 0.5, 0.0, 0.067], ["N", 0.6667, 0.3333, 0.067], ["N", 0.8333, 0.6667, 0.067], ["N", 0.8333, 0.1667, 0.067], ["Ga", 0.0, 0.5, 0.1075], ["Ga", 0.1667, 0.8333, 0.1075], ["Ga", 0.0, 0.0, 0.1075], ["Ga", 0.1667, 0.3333, 0.1075], ["Ga", 0.3333, 0.6667, 0.1075], ["Ga", 0.3333, 0.1667, 0.1075], ["Ga", 0.5, 0.5, 0.1075], ["Ga", 0.6667, 0.8333, 0.1075], ["Ga", 0.5, 0.0, 0.1075], ["Ga", 0.6667, 0.3333, 0.1075], ["Ga", 0.8333, 0.6667, 0.1075], ["Ga", 0.8333, 0.1667, 0.1075], ["N", 0.1667, 0.6667, 0.1207], ["N", 0.3333, 1.0, 0.1207], ["N", 0.1667, 0.1667, 0.1207], ["N", 0.3333, 0.5, 0.1207], ["N", 0.5, 0.8333, 0.1207], ["N", 0.5, 0.3333, 0.1207], ["N", 0.6667, 0.6667, 0.1207], ["N", 0.8333, 1.0, 0.1207], ["N", 0.6667, 0.1667, 0.1207], ["N", 0.8333, 0.5, 0.1207], ["N", 0.0, 0.8333, 0.1207], ["N", 1.0, 0.3333, 0.1207], ["Ga", 0.1667, 0.6667, 0.1612], ["Ga", 0.3333, 1.0, 0.1612], ["Ga", 0.1667, 0.1667, 0.1612], ["Ga", 0.3333, 0.5, 0.1612], ["Ga", 0.5, 0.8333, 0.1612], ["Ga", 0.5, 0.3333, 0.1612], ["Ga", 0.6667, 0.6667, 0.1612], ["Ga", 0.8333, 1.0, 0.1612], ["Ga", 0.6667, 0.1667, 0.1612], ["Ga", 0.8333, 0.5, 0.1612], ["Ga", 0.0, 0.8333, 0.1612], ["Ga", 1.0, 0.3333, 0.1612], ["N", 0.0, 0.5, 0.1745], ["N", 0.1667, 0.8333, 0.1745], ["N", 0.0, 0.0, 0.1745], ["N", 0.1667, 0.3333, 0.1745], ["N", 0.3333, 0.6667, 0.1745], ["N", 0.3333, 0.1667, 0.1745], ["N", 0.5, 0.5, 0.1745], ["N", 0.6667, 0.8333, 0.1745], ["N", 0.5, 0.0, 0.1745], ["N", 0.6667, 0.3333, 0.1745], ["N", 0.8333, 0.6667, 0.1745], ["N", 0.8333, 0.1667, 0.1745], ["Ga", 0.0, 0.5, 0.215], ["Ga", 0.1667, 0.8333, 0.215], ["Ga", 0.0, 0.0, 0.215], ["Ga", 0.1667, 0.3333, 0.215], ["Ga", 0.3333, 0.6667, 0.215], ["Ga", 0.3333, 0.1667, 0.215], ["Ga", 0.5, 0.5, 0.215], ["Ga", 0.6667, 0.8333, 0.215], ["Ga", 0.5, 0.0, 0.215], ["Ga", 0.6667, 0.3333, 0.215], ["Ga", 0.8333, 0.6667, 0.215], ["Ga", 0.8333, 0.1667, 0.215], ["N", 0.1667, 0.6667, 0.2282], ["N", 0.3333, 1.0, 0.2282], ["N", 0.1667, 0.1667, 0.2282], ["N", 0.3333, 0.5, 0.2282], ["N", 0.5, 0.8333, 0.2282], ["N", 0.5, 0.3333, 0.2282], ["N", 0.6667, 0.6667, 0.2282], ["N", 0.8333, 1.0, 0.2282], ["N", 0.6667, 0.1667, 0.2282], ["N", 0.8333, 0.5, 0.2282], ["N", 0.0, 0.8333, 0.2282], ["N", 1.0, 0.3333, 0.2282], ["H", 0.3333, 1.0, 0.2493], ["H", 0.1667, 0.1667, 0.2493], ["H", 0.3333, 0.5, 0.2493], ["H", 0.5, 0.8333, 0.2493], ["H", 0.6667, 0.6667, 0.2493], ["H", 0.6667, 0.1667, 0.2493], ["H", 0.8333, 0.5, 0.2493], ["H", 0.0, 0.8333, 0.2493], ["H", 1.0, 0.3333, 0.2493], ["O", 0.2468, 0.7718, 0.8394], ["O", 0.5665, 0.4917, 0.7221], ["N", 0.8167, 0.3582, 0.6671], ["O", 0.3593, 0.2046, 0.9619], ["O", 0.1502, 0.3461, 0.6172], ["Si", 0.6488, 0.2797, 0.9294], ["O", 0.9505, 0.4688, 0.8744], ["O", 0.9967, 0.4939, 0.9631], ["O", 0.2125, 0.3435, 0.8166], ["O", 0.6783, 0.9486, 0.6123], ["O", 0.1717, 0.7722, 0.6219], ["Si", 0.2422, 0.1144, 0.6448], ["Si", 0.1808, 0.8719, 0.8482], ["N", 0.753, 0.2591, 0.9068], ["O", 0.656, 0.7396, 0.7011], ["Si", 0.5352, 0.0245, 0.7892], ["O", 0.3044, 0.0737, 0.7578], ["Si", 0.3319, 0.4249, 0.8392], ["O", 0.9034, 0.8827, 0.7881], ["Si", 0.3368, 0.5064, 0.7557], ["N", 0.8683, 0.1579, 0.878], ["O", 0.0508, 0.831, 0.7507], ["O", 0.304, 0.4595, 0.661], ["N", 0.2947, 0.0414, 0.8627], ["O", 0.2224, 0.4969, 0.7328], ["Si", 0.574, 0.699, 0.9444], ["O", 0.4957, 0.1469, 0.9237], ["Si", 0.9042, 0.7652, 0.7677], ["Si", 0.2587, 0.7929, 0.7026], ["O", 0.6142, 0.8921, 0.6659], ["O", 0.568, 0.6668, 0.6479], ["O", 0.1419, 0.1138, 0.7906], ["Si", 0.2473, 0.159, 0.8771], ["Si", 0.664, 0.5472, 0.9387], ["N", 0.6635, 0.8542, 0.962], ["O", 0.9056, 0.4308, 0.8039], ["O", 0.8222, 0.8896, 0.8791], ["O", 0.3049, 0.5496, 0.849], ["O", 0.4925, 0.4785, 0.8298], ["O", 0.6416, 0.1177, 0.6493], ["Si", 0.1768, 0.9707, 0.7365], ["Si", 0.9045, 0.2996, 0.6867], ["N", 0.6331, 0.3178, 0.6195], ["N", 0.3243, 0.3498, 0.7599], ["O", 0.6419, 0.4189, 0.9206], ["O", 0.3962, 0.8163, 0.7179], ["O", 0.4964, 0.8045, 0.8447], ["O", 0.074, 0.769, 0.962], ["Si", 0.8136, 0.5076, 0.8046], ["O", 0.9235, 0.7436, 0.6199], ["Si", 0.8181, 0.7692, 0.8987], ["O", 0.116, 0.949, 0.6529], ["Si", 0.6713, 0.782, 0.6697], ["Si", 0.8029, 0.5035, 0.675], ["O", 0.9589, 0.9934, 0.616], ["N", 0.5813, 0.0645, 0.8641], ["N", 0.3424, 0.6492, 0.6217], ["Si", 0.9665, 0.612, 0.9487], ["O", 0.5959, 0.1666, 0.7721], ["O", 0.2845, 0.5358, 0.7859], ["B", 0.6345, 0.304, 0.7722], ["O", 0.8229, 0.5324, 0.7078], ["Si", 0.5023, 0.8324, 0.7429], ["Si", 0.0191, 0.351, 0.9499], ["Si", 0.3344, 0.706, 0.8549], ["O", 0.6563, 0.0049, 0.8074], ["O", 0.0793, 0.0842, 0.8814], ["Si", 0.9606, 0.8931, 0.6393], ["Si", 0.567, 0.9125, 0.9441], ["Si", 0.5595, 0.9644, 0.835], ["N", 0.4501, 0.0203, 0.8195], ["O", 0.823, 0.637, 0.885], ["O", 0.0431, 0.9951, 0.9645], ["O", 0.4044, 0.2258, 0.6542], ["O", 0.0304, 0.3178, 0.6675], ["Si", 0.6953, 0.1006, 0.8903], ["Si", 0.026, 0.9879, 0.8091], ["Si", 0.0717, 0.9055, 0.9428], ["Si", 0.6015, 0.9678, 0.6387], ["O", 0.5306, 0.2775, 0.8485], ["O", 0.285, 0.7779, 0.6691], ["B", 0.9921, 0.4335, 0.7832], ["N", 0.5433, 0.5469, 0.9607], ["O", 0.0304, 0.3696, 0.9171], ["Si", 0.1555, 0.3269, 0.6499], ["Si", 0.7157, 0.5096, 0.7323], ["O", 0.093, 0.9011, 0.8249], ["Si", 0.4624, 0.1099, 0.8489], ["O", 0.1251, 0.6501, 0.7126], ["O", 0.8337, 0.847, 0.6606], ["O", 0.0475, 0.3486, 0.7875], ["N", 0.4424, 0.7345, 0.9356], ["Si", 0.0863, 0.5122, 0.7306], ["O", 0.2972, 0.3066, 0.8623], ["Si", 0.9332, 0.0483, 0.8666], ["Si", 0.4134, 0.5584, 0.638], ["O", 0.9555, 0.038, 0.8337], ["Si", 0.7427, 0.2724, 0.6367], ["O", 0.9912, 0.6092, 0.9172], ["O", 0.4411, 0.9201, 0.6251], ["O", 0.2297, 0.921, 0.7093], ["O", 0.1272, 0.0889, 0.734], ["Si", 0.5931, 0.4112, 0.8278], ["N", 0.3063, 0.7085, 0.889], ["N", 0.665, 0.9556, 0.7344], ["N", 0.6411, 0.3877, 0.7956], ["O", 0.0729, 0.7651, 0.8718], ["N", 0.6586, 0.4897, 0.6621], ["O", 0.8894, 0.2122, 0.9625], ["O", 0.0211, 0.5167, 0.7606], ["O", 0.5017, 0.9842, 0.9629], ["Si", 0.3096, 0.7709, 0.6367], ["B", 0.1831, 0.4076, 0.7959], ["Si", 0.3497, 0.1374, 0.932], ["O", 0.6374, 0.9831, 0.915], ["O", 0.9675, 0.5245, 0.6163], ["O", 0.2574, 0.0904, 0.6126], ["O", 0.8117, 0.1344, 0.6966], ["N", 0.489, 0.6677, 0.7474], ["O", 0.9538, 0.8395, 0.92], ["O", 0.9589, 0.6392, 0.664], ["B", 0.3686, 0.7123, 0.9113], ["O", 0.9619, 0.3793, 0.7153], ["Si", 0.5444, 0.3681, 0.642], ["O", 0.8154, 0.5988, 0.9588], ["Si", 0.9589, 0.6164, 0.8837], ["O", 0.6981, 0.3748, 0.7485], ["Si", 0.6161, 0.6552, 0.7303], ["Si", 0.2318, 0.1776, 0.7613], ["O", 0.7592, 0.5235, 0.8355], ["O", 0.1646, 0.3881, 0.9642], ["Si", 0.9145, 0.3252, 0.8919], ["O", 0.2283, 0.9732, 0.9319], ["O", 0.6906, 0.3062, 0.9618], ["O", 0.3113, 0.2117, 0.9081], ["O", 0.4596, 0.4511, 0.6199], ["B", 0.7363, 0.0473, 0.7159], ["O", 0.9042, 0.6523, 0.7893], ["N", 0.7623, 0.6718, 0.7474], ["O", 0.1562, 0.1855, 0.6562], ["N", 0.6749, 0.6822, 0.9194], ["O", 0.8417, 0.2521, 0.6149], ["Si", 0.0047, 0.6619, 0.6326], ["O", 0.4535, 0.887, 0.7701]]}, "definitions": "The barrier for holes is the channel's valence edge less the insulator's, and that for electrons is the insulator's conduction edge less the channel's. By our own rule, the glass's valence edge passes over one filled level for every 20 anions, which in oxides usually puts it 0.2 to 0.7 eV under the highest, and with nitrogen can put it further. Its conduction edge passes over up to as many empty levels that are spread over fewer than ten atoms.", "notes_on_the_results": {"why_null": "Most of this design's stacks have no gap, so charge can cross their interfaces and pin the line-up. The mean barriers are left null, as are those of each stack with no gap."}, "run_times": ["r²SCAN and HSE06 on the channel's crystal (4 atoms): 11 s on 16 vCPUs (Intel Xeon).", "melt, quench and vibrations of the glass with PET-MAD, 6 runs (119 atoms): 2,211 to 2,917 s each on 4 vCPUs (AMD EPYC).", "r²SCAN relaxation of the glass in the DFT code, 6 runs (119 atoms): 170 to 788 s each on 16 vCPUs (Intel Xeon).", "levels of the glass in the DFT code, once with HSE06 and twice with dielectric-dependent PBE0, 6 runs (119 atoms): 222 to 330 s each on 16 vCPUs (AMD EPYC, Intel Xeon).", "melt and quench of the insulator on the channel with PET-MAD, 10 runs (312 atoms): 1,081 to 2,598 s each on 16 vCPUs (AMD EPYC, Intel Xeon).", "r²SCAN relaxation of the stack in the DFT code, 10 runs (402 atoms): 479 to 1,534 s each on 16 vCPUs (AMD EPYC, Intel Xeon)."]}